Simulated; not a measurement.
{"formula": "Rb2Nb3O5Cl7", "space_group": "C2/c", "property": "refractive index and optical absorption", "method": {"name": "r²SCAN by independent particles, moved to HSE06's gap, without excitons, local fields, phonons or spin–orbit coupling", "program": "dft", "known_error": "In our tests on 54 crystals with direct gaps over 1.2 eV, it missed the refractive index measured below the gap by 3% on average, while Abbe numbers were about a quarter too high, and absorption near the edge was often only half the measured."}, "notes": ["The onsets share the error of HSE06's gap. In our tests on 25 oxides of early transition metals to which it gave 2 to 4 eV, HSE06 missed the measured gap, mostly an edge of absorption, by 0.4 eV on average, and was usually too wide.", "The remaining notes are on the crystal's structure and ground state.", "The gap in r²SCAN is typically 20 to 30% too narrow, by our tests."], "values": {"refractive_index_at_long_wavelengths": 1.94, "electronic_permittivity": 3.77, "refractive_index_at_589_nm": 2.02, "refractive_index_at_589_nm_by_polarisation": {"along c": 1.98, "along b": 2.0, "perpendicular to the bc plane": 2.07}, "birefringence_at_long_wavelengths": 0.063, "birefringence_at_589_nm": 0.086, "abbe_number": 16, "onset_of_direct_absorption_at_1_per_μm_eV": 3.8, "onset_above_band_gap_eV": 0.1, "onset_of_direct_absorption_at_10_per_μm_eV": 4.03, "direct_absorption_at_589_nm_per_μm": 0, "efficiency_of_an_ideal_solar_cell_0.5_μm_thick_by_direct_absorption_percent": 0.3}, "structure": {"cell": {"a": 17.06, "b": 8.87, "c": 11.129, "beta": 110.92}, "sites": [["Rb", "8f", 0.2005, 0.0429, 0.356], ["Nb", "4e", 0, 0.465, 0.25], ["Nb", "8f", 0.0025, 0.2122, 0.9749], ["O", "4a", 0, 0, 0], ["O", "8f", 0.0012, 0.2873, 0.1229], ["O", "8f", 0.0009, 0.3976, 0.875], ["Cl", "4e", 0, 0.909, 0.25], ["Cl", "8f", 0.1499, 0.21, 0.6219], ["Cl", "8f", 0.1497, 0.4336, 0.3315], ["Cl", "8f", 0.1536, 0.2112, 0.0442]], "relaxed_in": "r²SCAN", "starting_structure": "a calculated one from the Materials Project"}, "ground_state": {"method": "r²SCAN", "program": "dft", "energy_above_hull_meV_per_atom": 0, "magnetic_order": "none"}, "notes_on_the_results": {"notes": ["Every transition is moved up by 0.86 eV, which makes the least direct gap 3.71 eV, as in HSE06. That is also its band gap.", "The transition across r²SCAN's least direct gap, at Γ, is weak: its Kane energy 2|p|²/m is 0.04 eV, as a mean over polarisations. The first transition at that point whose mean Kane energy is 1 eV or more lies 0.48 eV higher.", "Some polarisation reaches 1 per μm at 3.77 eV, and at 3.86 eV all of them do, a spread of 0.09 eV. The first polarisation lies perpendicular to the bc plane and the last at 3° from c, 89° apart.", "Up to 11 eV, the mean ε₂, smoothed by 0.1 eV, has peaks of 4.1 at 4.2 eV, 3.6 at 4.6 eV, 2.7 at 6.9 eV and 3.5 at 8.4 eV."]}, "run_times": {"this_property": ["HSE06 single point with band energies (34 atoms, 15 k-points, bands at 6 k-points): 42 s on 32 vCPUs (AMD EPYC).", "r²SCAN single point with independent-particle optics (34 atoms, 30 k-points, 311 bands, k·p interpolation between the k-points): 80 s on 16 vCPUs (AMD EPYC).", "r²SCAN single point with independent-particle optics (34 atoms, 30 k-points, 1 k-point for the optics, 95 empty bands): 30 s on 16 vCPUs (AMD EPYC).", "Together these used 52 vCPU-minutes."]}}